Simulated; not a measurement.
{"material": "amorphous Al₅₇Si₂₃Mg₂₀ oxide", "family": "silicate glasses and oxynitrides", "design": {"base": "Al", "second": "Si", "second_percent": 23, "third": "Mg", "third_percent": 20, "fourth": null, "fourth_percent": 0, "nitrogen": 0}, "nominal_atomic_percent": {"Al": 22.66, "Mg": 7.95, "O": 60.24, "Si": 9.15}, "method": "One cell of this glass, which learned potentials quenched from the melt and DFT then relaxed. One cell's values scatter about the glass's. Springs kept the hot anions from pairing. So fast a quench leaves more disorder than a real glass has, and the composition may really crystallise or unmix. VASP then calculated the cells in r²SCAN+rVV10 at one k-point, without spin. A cell counts as relaxed if no force is over 0.15 eV/Å. A learned potential proposes how the ions follow a strain or a field, and directions in which it slides are pinned. That can leave one cell's modulus a fifth too high. The moduli are Voigt's averages, an upper bound. Neighbours are counted within 1.32 times the cation's usual distance to its three nearest anions, and their means are over the cations. The mean bond length averages each kind of bond's median. The formation energy is from the elements' crystals and molecules, whose runs had their own cutoff and k-meshes, with no correction. The electrons' responses are plain r²SCAN's. The spectrum is of independent electrons on a finer mesh, with the empty bands raised by HSE06's shift. Tauc's line is fitted where α is 30,000 to 200,000 per cm, and no gap is given where it ends well below the cells' lowest transitions. The index is at 633 nm, from ε∞ in a finite field, with that spectrum's dispersion.", "check_against_measurements": {"summary": "Against measurements on dense films and bulk glasses of oxides and oxynitrides, this method's mean error, and its root-mean-square error in a change, were: density 1% low and 5% (45 cases); Young's modulus 18% low and 21% (29 cases); index 1% high and 3% (34 cases); dielectric constant κ 3% low and 37% (76 cases); Tauc gap 13% low and 23% (31 cases, and 1 with no value). Over amorphous materials of all sorts, they were 1% high and 2% for 50 bond lengths, and 1% high and 13% for 53 coordination numbers. No formation energy or thermal conductivity was compared.", "properties": {"density": {"bar": "met", "least_change_taken_as_resolved": "12%"}, "Young's modulus": {"bar": "missed, with an error in a change of 21% (23% among films), against a bar of 11% and 64% for predicting no change", "least_change_taken_as_resolved": "26%"}, "refractive index": {"bar": "missed, with an error in a change of 4.1% among films, against a bar of 3.5% and 19% for predicting no change", "least_change_taken_as_resolved": "7%"}, "dielectric constant κ": {"bar": "missed, with an error in a change of 37% (45% among films), against a bar of 15% and 90% for predicting no change", "least_change_taken_as_resolved": "57%"}, "Tauc gap": {"bar": "missed, with an error in a change of 23%, against a bar of 9% and 39% for predicting no change", "least_change_taken_as_resolved": "26%"}, "mean bond length": {"bar": "missed, with an error in a change of 2.7% among films, against a bar of 2% and 22% for predicting no change", "least_change_taken_as_resolved": "4%"}, "mean coordination number": {"bar": "missed, with an error in a change of 13% (15% among films), against a bar of 10% and 69% for predicting no change", "least_change_taken_as_resolved": "17%"}}}, "atoms_in_the_cell": {"Al": 22, "Mg": 7, "O": 58, "Si": 9}, "density_g_per_cm3": 3.001, "youngs_modulus_gpa": 109.154, "mean_coordination": 4.526, "mean_bond_length_angstrom": 1.821, "formation_energy_ev_per_atom": -3.122, "bulk_modulus_gpa": 96.196, "shear_modulus_gpa": 41.634, "failures": [], "structure_from_the_learned_potential": {"cubic_cell_side_angstrom": 10.268, "positions_angstrom": {"Al": [[6.271, 9.019, 2.659], [8.081, 4.295, 9.082], [5.992, 4.362, 6.633], [8.515, 3.72, 6.221], [3.534, 7.654, 5.426], [5.796, 2.565, 2.521], [5.633, 1.75, 5.506], [6.902, 1.307, 8.032], [1.339, 3.082, 6.687], [4.842, 1.494, 0.134], [2.515, 2.657, 2.415], [8.157, 2.328, 0.47], [5.117, 9.543, 7.625], [6.345, 7.432, 5.5], [2.881, 9.405, 9.592], [4.591, 4.637, 4.233], [10.235, 7.582, 0.116], [0.476, 4.417, 0.686], [2.511, 6.75, 0.193], [8.107, 1.26, 3.464], [0.787, 1.093, 4.236], [2.378, 5.735, 3.319]], "Mg": [[4.946, 4.508, 0.776], [1.716, 9.811, 6.915], [9.655, 0.97, 6.614], [1.773, 1.877, 9.66], [7.872, 7.692, 8.394], [7.27, 5.618, 3.635], [1.579, 8.242, 2.955]], "O": [[2.901, 8.951, 4.347], [9.294, 8.669, 9.349], [6.247, 5.63, 5.357], [8.301, 6.225, 9.649], [1.549, 4.671, 5.977], [5.58, 0.564, 9.033], [4.879, 3.427, 5.451], [9.986, 8.093, 1.785], [4.834, 9.983, 2.849], [1.654, 3.106, 0.908], [4.149, 0.883, 5.15], [7.97, 9.836, 2.847], [3.191, 0.673, 0.063], [9.17, 0.854, 0.285], [6.997, 2.72, 6.431], [1.575, 8.31, 10.04], [3.34, 5.262, 9.88], [6.495, 1.741, 3.91], [3.916, 8.048, 10.208], [8.778, 4.22, 4.49], [2.362, 3.235, 8.18], [7.783, 7.92, 6.454], [2.236, 7.281, 6.542], [0.351, 9.808, 3.404], [6.515, 1.774, 1.123], [4.218, 2.423, 1.785], [1.201, 6.626, 4.258], [7.968, 6.314, 2.049], [9.248, 1.272, 4.737], [9.867, 2.98, 6.99], [4.559, 3.09, 9.614], [9.43, 3.664, 10.099], [7.698, 4.838, 7.411], [0.804, 6.003, 10.254], [2.435, 0.999, 3.234], [7.509, 2.598, 9.027], [2.529, 6.79, 1.96], [6.016, 8.228, 8.66], [0.718, 0.454, 8.632], [4.973, 8.211, 6.238], [1.377, 1.367, 5.954], [6.355, 8.803, 0.951], [3.792, 6.217, 4.419], [5.759, 4.348, 2.867], [5.8, 6.395, 0.383], [7.027, 4.327, 0.406], [10.185, 9.257, 6.292], [9.969, 6.605, 6.398], [3.348, 9.566, 7.904], [8.673, 2.61, 2.382], [6.369, 7.724, 3.801], [0.058, 4.812, 2.354], [6.109, 0.435, 6.659], [8.431, 0.367, 8.012], [3.058, 4.141, 3.28], [9.054, 7.894, 4.249], [4.68, 4.805, 7.685], [0.774, 2.738, 3.552]], "Si": [[7.362, 5.895, 0.692], [9.713, 3.633, 3.243], [9.328, 8.899, 3.006], [9.49, 0.039, 9.219], [9.305, 8.001, 5.849], [3.667, 0.09, 3.882], [1.199, 6.228, 5.861], [3.678, 4.119, 8.726], [5.523, 7.949, 10.183]]}}, "structure_relaxed_by_dft": {"cubic_cell_side_angstrom": 10.247, "positions_angstrom": {"Al": [[6.253, 9.006, 2.649], [8.083, 4.268, 9.066], [5.984, 4.354, 6.623], [8.508, 3.723, 6.218], [3.512, 7.641, 5.424], [5.786, 2.562, 2.525], [5.627, 1.751, 5.497], [6.88, 1.3, 8.03], [1.345, 3.063, 6.672], [4.821, 1.475, 0.162], [2.509, 2.649, 2.419], [8.143, 2.322, 0.477], [5.1, 9.527, 7.609], [6.325, 7.43, 5.488], [2.853, 9.378, 9.573], [4.579, 4.64, 4.228], [10.178, 7.522, 0.078], [0.488, 4.398, 0.682], [2.5, 6.738, 0.18], [8.09, 1.257, 3.447], [0.78, 1.086, 4.222], [2.365, 5.729, 3.304]], "Mg": [[4.958, 4.509, 0.778], [1.71, 9.795, 6.902], [9.633, 0.965, 6.593], [1.76, 1.863, 9.645], [7.856, 7.662, 8.357], [7.261, 5.624, 3.648], [1.575, 8.243, 2.922]], "O": [[2.871, 8.939, 4.357], [9.266, 8.651, 9.308], [6.231, 5.628, 5.357], [8.347, 6.251, 9.667], [1.541, 4.645, 5.956], [5.558, 0.557, 9.027], [4.868, 3.423, 5.44], [9.961, 8.071, 1.746], [4.804, 9.947, 2.836], [1.664, 3.094, 0.909], [4.141, 0.886, 5.144], [7.943, 9.815, 2.837], [3.166, 0.658, 0.08], [9.156, 0.847, 0.295], [6.99, 2.728, 6.416], [1.55, 8.274, 9.987], [3.347, 5.258, 9.867], [6.482, 1.731, 3.904], [3.903, 8.034, 10.188], [8.772, 4.226, 4.491], [2.36, 3.218, 8.169], [7.763, 7.92, 6.427], [2.231, 7.245, 6.55], [0.342, 9.794, 3.37], [6.505, 1.776, 1.126], [4.208, 2.392, 1.807], [1.198, 6.619, 4.253], [7.965, 6.309, 2.07], [9.228, 1.275, 4.721], [9.854, 2.97, 6.987], [4.546, 3.076, 9.624], [9.425, 3.638, 10.081], [7.692, 4.843, 7.416], [0.813, 5.966, 10.208], [2.42, 0.995, 3.23], [7.488, 2.587, 9.018], [2.522, 6.786, 1.947], [6.005, 8.208, 8.629], [0.719, 0.449, 8.608], [4.955, 8.21, 6.22], [1.373, 1.361, 5.938], [6.346, 8.797, 0.942], [3.778, 6.214, 4.408], [5.751, 4.346, 2.865], [5.809, 6.388, 0.376], [7.038, 4.331, 0.402], [10.168, 9.244, 6.265], [9.938, 6.586, 6.387], [3.336, 9.546, 7.891], [8.653, 2.619, 2.38], [6.355, 7.713, 3.791], [0.076, 4.812, 2.346], [6.095, 0.441, 6.649], [8.412, 0.376, 7.989], [3.051, 4.138, 3.272], [9.047, 7.87, 4.223], [4.678, 4.784, 7.682], [0.778, 2.734, 3.543]], "Si": [[7.373, 5.896, 0.704], [9.699, 3.638, 3.24], [9.301, 8.871, 2.97], [9.467, 0.036, 9.198], [9.286, 7.987, 5.822], [3.649, 0.088, 3.879], [1.19, 6.204, 5.853], [3.672, 4.101, 8.723], [5.51, 7.94, 10.154]]}}, "run_times": ["melt and quench on the learned potential PET-MAD-S 1.6 (with VASP's single points, to correct its pressure), 5 runs (98 to 103 atoms): 4,522 to 5,054 s each on 4 vCPUs (AMD EPYC).", "r²SCAN+rVV10 relaxation in VASP, 6 runs (96 to 103 atoms): 173 to 1,434 s each on 16 vCPUs (AMD EPYC, Intel Xeon).", "r²SCAN response to a field in VASP, 4 runs (98 to 103 atoms): 533 to 1,099 s each on 16 vCPUs (AMD EPYC, Intel Xeon).", "r²SCAN+rVV10 force constants in VASP, 4 runs (98 to 103 atoms): 422 to 681 s each on 16 vCPUs (AMD EPYC).", "r²SCAN+rVV10 elastic constants in VASP, 6 runs (96 to 103 atoms): 522 to 905 s each on 16 vCPUs (AMD EPYC, Intel Xeon).", "HSE06 levels in VASP, 4 runs (98 to 103 atoms): 65 to 115 s each on 16 vCPUs (AMD EPYC).", "r²SCAN optical spectrum in VASP, 4 runs (98 to 103 atoms): 345 to 755 s each on 16 vCPUs (AMD EPYC, Intel Xeon).", "melt and quench on the learned potential PET-MAD-S 1.6 (96 atoms): 3,343 s on 4 vCPUs (Intel Xeon)."]}